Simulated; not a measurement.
{"formula": "Ti4Ga5Al", "space_group": "P4/m", "property": "vacancy", "of": {"defect": "Ga vacancy", "site": ["Ga", "1a", 0, 0, 0], "charge": 0}, "method": {"name": "r²SCAN supercell, relaxed in a fixed cell", "program": "dft", "known_error": "In 25 pure metals the vacancy's energy was 0.3 eV from the measured one on average and up to 1.1 eV off; no alloy or metallic compound was checked, and of magnetic compounds only two oxides, whose O vacancies were 0.3 and 0.9 eV too high."}, "notes": ["It is in a supercell of 60 atoms that repeats every 9.7 Å.", "In the compound the chemical potential of Ga is at most its element's, and wherever it is lower, the vacancy costs less by as much.", "An element's sites are numbered in the order in which the structure lists them."], "caution": "Some of these results are doubtful; see the notes after them.", "values": {"formation_energy_with_its_atom_put_in_its_element_eV": 1.32, "the_same_with_no_atom_moved_eV": 1.42, "element_as": "α-Ga (space group Cmce)", "change_of_net_moment_muB": null}, "structure": {"cell": {"a": 6.243, "c": 4}, "sites": [["Ti", "4j", 0.1952, 0.3725, 0], ["Ga", "1a", 0, 0, 0], ["Ga", "4k", 0.1068, 0.681, 0.5], ["Al", "1d", 0.5, 0.5, 0.5]], "relaxed_in": "r²SCAN", "starting_structure": "a calculated one, made by putting other elements into a structure from the Materials Project or the Crystallography Open Database and relaxing it with the learned potential PET-OMat"}, "ground_state": {"method": "r²SCAN", "program": "dft", "energy_above_hull_meV_per_atom": 0, "magnetic_order": "none"}, "notes_on_the_results": {"notes": ["Of the sites that DFT relaxed, the cheapest is Ga1.", "Relaxing moves the nearest atoms: 4 Ti by 0.01 Å inwards; 8 Ga by 0.06 Å inwards.", "A learned potential (PET-OMat) gave DFT its first guesses, and found no other low minimum by pushing the atoms around this vacancy. Also relaxed: Ga2, 0.95 eV higher (its largest move is Ga's 0.14 Å). That comparison is only on the relaxation's coarser k-points.", "It came out with a moment of 1.5 μB, which isn't settled, since r²SCAN gives false moments to some non-magnetic metals."]}, "run_times": {"this_property": ["The learned potential PET-OMat, relaxations of a supercell with a vacancy (59 atoms, 2 defect positions): 26 s on 16 vCPUs (AMD EPYC).", "r²SCAN relaxation in a fixed cell, 4 runs (3×3×3 k-mesh): from 33 s (60 atoms, 4 steps) to 1.7 min (59 atoms, spin-polarised, 3 steps) on 16 vCPUs (AMD EPYC), summing to 4.2 min.", "r²SCAN single point, 10 runs: from 40 s (10 atoms, 1,008 k-points) to 6.2 min (59 atoms, 168 k-points, spin-polarised) on 16 vCPUs (AMD EPYC), summing to 24 min.", "r²SCAN single point (10 atoms, 162 k-points): 13 s on 4 vCPUs (AMD EPYC).", "Together these used 7.6 vCPU-hours.", "Its runs, timed or not, include those on the perfect crystal, but not any shared ones behind its element's energy."]}}